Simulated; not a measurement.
{"formula": "AgInGe2O6", "space_group": "C2/c", "property": "band gap under pressure", "method": {"name": "r²SCAN, from cells of slightly less and more volume with the shape and atoms relaxed, at 0 K", "program": "dft", "known_error": "In our tests of r²SCAN on nine mostly stiff crystals without moments, the gap's dE/d ln V was on average 1.0 eV from the measured one and its dE/dP 7 meV per GPa, though a soft crystal's error per GPa can be many times that."}, "notes": ["The remaining notes are on the crystal's structure and ground state.", "r²SCAN puts Cu's and Ag's filled d levels too high, so such a compound's gap is typically 0.8 to 1.5 eV too narrow, and can close."], "caution": "Some of these results are doubtful; see the notes after them.", "values": {"gap_slope_with_pressure_meV_per_GPa": null, "gap_slope_with_log_volume_eV": null, "least_direct_gap_slope_with_log_volume_eV": null, "hydrostatic_bulk_modulus_GPa": 89.7}, "structure": {"cell": {"a": 10.137, "b": 10.049, "c": 5.18, "beta": 98.53}, "sites": [["Ag", "4e", 0, 0.0763, 0.25], ["In", "4e", 0, 0.7227, 0.25], ["Ge", "8f", 0.1988, 0.4085, 0.279], ["O", "8f", 0.109, 0.2827, 0.115], ["O", "8f", 0.1317, 0.119, 0.6652], ["O", "8f", 0.1484, 0.4395, 0.5965]], "relaxed_in": "r²SCAN", "starting_structure": "a calculated one from the Alexandria database"}, "ground_state": {"method": "r²SCAN", "program": "dft", "energy_above_hull_meV_per_atom": 90, "band_gap_eV": 0.61, "magnetic_order": "none"}, "notes_on_the_results": {"notes": ["With 2% less and more volume (steps of 0.02 in ln V), and the shape and atoms relaxed, the pressure changes by +2.02 and −1.57 GPa, which is a bulk modulus of 89.7 GPa. Each 1% of volume changes a by 0.30%, b by 0.58% and c by 0.20%, and the angles too.", "The r²SCAN gap changes by −1 meV when squeezed and by +19 meV when stretched. Those make no single slope. The squeezed side alone gives a dE/d ln V of 0.06 eV and the stretched side 0.96, and neither counts as a result.", "The least direct gap changes by −1 meV when squeezed and by +17 meV when stretched. Those make no single slope. The squeezed side alone gives a dE/d ln V of 0.03 eV and the stretched side 0.85, and neither counts as a result."]}, "run_times": {"this_property": ["r²SCAN relaxation in a fixed cell, 9 runs (20 atoms, 144 k-points): from 10 s (2 steps) to 92 s (4 steps) on 16 vCPUs, summing to 5.3 min.", "r²SCAN single point with band energies, 3 runs (20 atoms, 90 k-points, bands at 60 k-points): 7 to 9 s each on 16 vCPUs (AMD EPYC), summing to 25 s.", "Together these used 91 vCPU-minutes."]}}